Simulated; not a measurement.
{"formula": "Cu2CdSiSe3S", "space_group": "Cm", "property": "doping limits", "method": {"name": "r²SCAN supercells of the charged native defects, at one k-point, corrected for their size, and set against HSE06's band edges", "program": "VASP 6.6.1, with our DFT code for the band edges and the permittivity, and pydefect 0.10.1 for the correction", "known_error": "Where two crystals' limits differed by 0.75 eV or more, the one with the lower value had reached the higher measured carrier density in 26 of 26 p-type pairs, mostly against three oxides, and 36 of 47 n-type ones, and in wide gaps the limits can be too hopeful by 0.7 eV or more."}, "notes": ["A limit is the Fermi level at which the first of these native defects costs nothing, and says nothing of whether a dopant dissolves or is shallow.", "The remaining notes are on the crystal's structure and ground state.", "r²SCAN puts Cu's and Ag's filled d levels too high, so such a compound's gap is typically 0.6 to 1.1 eV too narrow, and can close."], "caution": "Some of these results are doubtful; see the notes after them.", "values": {"host_band_gap_eV": 1.67, "p_type_limit_above_valence_band_eV": 0.12, "n_type_limit_below_conduction_band_eV": 0.74, "growth_for_these_limits": "the only one that competing phases leave"}, "structure": {"cell": {"a": 7.996, "b": 8.022, "c": 6.658, "beta": 126.3}, "sites": [["Cu", "4b", 0, 0.2357, 0], ["Cd", "2a", 0.4883, 0, 0.4791], ["Si", "2a", 0.9994, 0, 0.4806], ["Se", "2a", 0.6423, 0, 0.2172], ["Se", "4b", 0.1274, 0.2235, 0.7484], ["S", "2a", 0.0897, 0, 0.2321]], "relaxed_in": "r²SCAN", "starting_structure": "a calculated one from the Open Quantum Materials Database"}, "ground_state": {"method": "r²SCAN", "program": "our DFT code", "energy_above_hull_meV_per_atom": 7, "magnetic_order": "none"}, "notes_on_the_results": {"notes": ["The limits are from vacancies of Cu, Cd, Si, Se and S; the vacancy of a whole SiSe₃S ion; interstitial Cu, Cd, Si, Se and S; the antisites S on Cu, S on Cd, S on Si, Se on Cu, Se on Cd, Se on Si, Cu on S, Cu on Se, Cd on S, Cd on Se, Cd on Cu, Si on Cu, Si on Cd, Cu on Cd, Cu on Si, Cd on Si, Si on S and Si on Se. Net charges are in brackets, with any spin. With its electrons paired, each is taken at its usual charges, or, if it has none, at growing charges of both signs, up to one that is too great for it, and beyond 4 only as far as its ions' full charges lead. Unpaired electrons are tried where one of those states has a level for them. A listed state needn't be the defect's stable one anywhere in the gap, and at a high charge may include carriers that the host traps beside it. No molecular ion was calculated as an interstitial. The supercell has 48 atoms, and its images lie 10.4 Å apart. There, at one mean-value k-point, away from Γ, VASP relaxed 130 defect structures with PBEsol, and then, with r²SCAN, each defect's best at each charge that it held. A relaxation stops, often at its first step in the second functional, once it is predicted to gain under 4 meV more in the first or 8 meV in the second, and that gain is counted. One that runs out of steps may have up to 50 meV left. The size correction (after Kumagai and Oba) uses a static permittivity of 10.1 to 11.2 by axis.", "Aligned by the mean electrostatic potential, HSE06's valence-band top lies 0.62 eV below r²SCAN's, and its conduction-band bottom 0.14 eV above r²SCAN's, whose gap is 0.92 eV with the supercell's settings. The chemical potentials are bounded by the crystal's competing phases, calculated in our DFT code with r²SCAN at 0 K. Any lower form of its own formula is ignored. These energies put the crystal 7 meV per atom above its competing phases of other formulas, which is within the functional's error, so it is taken as level with them, which narrows the chemical potentials' range or fixes them.", "p-type limit: 0.12 eV, counted from the valence-band top into the gap. With the Fermi level there, Cd on Cu (+) costs nothing. By HSE06's edges that is too near the edge to tell whether p-type doping is hindered. This is with chemical potentials, counted from the elements at 0 K, of −0.01 eV for Cu, −0.90 eV for Cd, −0.35 eV for Si, −0.63 eV for Se and −0.99 eV for S, in equilibrium with solid CdSe from the Materials Project, solid Cu₄Si from our own calculations, solid Cd₄SiSe₆ from the Materials Project, solid Cu₅Si₂S₇ (structure by analogy) and solid Cu₂CdSiSe₄ from the Materials Project. The limit depends on how stable solid Cu₄Si really is, for which only a predicted structure was used.", "In that growth, with the Fermi level at the valence-band top, the formation energies, in the order in which the donors would pin it, are −0.12 eV for Cd on Cu (+), 0.56 eV for Si on Cd (2+), 0.90 eV for Si on Cu (3+), 1.12 eV for the S vacancy (2+), 0.58 eV for interstitial Cu (+), 1.40 eV for interstitial Cd (2+), 1.40 eV for the Se vacancy (2+), 1.51 eV for Si on Cu (2+, spin 1/2), 1.63 eV for Cd on S (2+), 1.64 eV for Cd on Se (2+), 3.60 eV for the SiSe₃S vacancy (4+), 2.08 eV for interstitial Si (2+), 1.21 eV for Si on Cd (+, spin 1/2), 1.65 eV for Cu on Se (+), 1.67 eV for Cu on S (+), 2.02 eV for the S vacancy (+, spin 1/2), 2.27 eV for Cd on S (+, spin 1/2), 2.28 eV for Cd on Se (+, spin 1/2), 2.33 eV for interstitial Cd (+, spin 1/2), 4.66 eV for S on Si (2+), 2.43 eV for Se on Cu (+), 2.75 eV for Se on Cd (+, spin 1/2), 2.79 eV for Se on Si (+, spin 1/2), 3.02 eV for interstitial Si (+, spin 1/2), 3.05 eV for S on Cu (+) and 3.53 eV for S on Si (+, spin 1/2). Where a defect costs more at a greater charge, by these energies it never takes that charge with the Fermi level in the gap. Cd on Cu (+) has 1 S at 2.54 Å and 3 Se at 2.61 to 2.64 Å, where Cu had 1 S at 2.27 Å and 3 Se at 2.43 Å.", "n-type limit: 0.74 eV, counted from the conduction-band bottom into the gap. With the Fermi level there, Cu on Cd (−) costs nothing. This is in the same growth. The limit depends on how stable solid Cu₄Si really is, for which only a predicted structure was used.", "In that growth, with the Fermi level at the conduction-band bottom, the formation energies, in the order in which the acceptors would pin it, are −0.74 eV for Cu on Cd (−), −0.65 eV for the Cu vacancy (−), −0.82 eV for the Cd vacancy (2−), 0.22 eV for Cu on Si (2−, spin 1/2), 0.25 eV for Cd on Si (2−), 0.46 eV for Cu on Si (3−), 1.97 eV for the Si vacancy (4−), 1.60 eV for the Si vacancy (3−, spin 1/2), 1.85 eV for Si on S (2−), 1.92 eV for Si on Se (2−), 1.98 eV for the Se vacancy (2−), 3.00 eV for Cu on Se (3−), 2.14 eV for the S vacancy (2−), 3.41 eV for Cu on S (3−), 2.60 eV for Cu on Se (2−, spin 1/2), 1.45 eV for Cd on Si (−, spin 1/2), 2.90 eV for interstitial S (2−), 5.88 eV for Cd on Se (4−), 4.43 eV for Cd on Se (3−, spin 1/2), 3.10 eV for interstitial Se (2−), 4.83 eV for Cd on S (3−, spin 1/2), 3.27 eV for Cu on S (2−, spin 1/2), 6.70 eV for Cd on S (4−), 3.60 eV for Cd on S (2−), 3.60 eV for Cd on Se (2−), 1.84 eV for Si on S (−, spin 1/2), 1.86 eV for the Se vacancy (−, spin 1/2), 1.87 eV for the S vacancy (−, spin 1/2), 1.91 eV for Si on Se (−, spin 1/2), 2.12 eV for Cu on Se (−), 2.43 eV for Cu on S (−), 2.91 eV for interstitial S (−, spin 1/2), 3.14 eV for interstitial Se (−, spin 1/2), 3.41 eV for Cd on Se (−, spin 1/2) and 3.59 eV for Cd on S (−, spin 1/2). Where a defect costs more at a greater charge, by these energies it never takes that charge with the Fermi level in the gap. Cu on Cd (−) has 1 S at 2.31 Å and 3 Se at 2.44 to 2.51 Å, where Cd had 1 S at 2.58 Å and 3 Se at 2.65 Å.", "The Se vacancy (+), interstitial Si (4+), interstitial Si (3+), S on Cu (3+), S on Cu (2+), S on Cd (4+), S on Cd (2+), S on Cd (3+), S on Cd (+), Se on Cu (3+), Se on Cu (2+), Se on Cd (4+), Se on Cd (2+), Se on Cd (3+), Se on Si (2+), Cu on S (3+), Cu on S (2+), Cu on Se (3+), Cu on Se (2+), Cd on S (4+), Cd on S (3+), Cd on Se (4+), Cd on Se (3+) and the Cd vacancy (−) are left out, since each doesn't hold that charge here, and takes electrons from the valence band or from distant atoms. Whether a defect holds a charge was tested only in PBEsol or r²SCAN, so a state that is left out might be held with the Fermi level between r²SCAN's band edge and HSE06's. The p-type limit lies beyond r²SCAN's own band edge, so such a state could pin the Fermi level sooner. A hole or an electron in a wide orbital that is made of a band's own states is taken to move with that band's edge from r²SCAN to HSE06. The formation energies above include that change, which is 1.24 eV for S on Si (2+), 0.62 eV for Se on Cd (+, spin 1/2), 0.14 eV for Cu on S (2−, spin 1/2), 0.27 eV for Cd on S (4−), 0.27 eV for Cd on Se (4−), 0.14 eV for Cd on Se (3−, spin 1/2) and 0.62 eV for Cd on Si (−, spin 1/2)."]}, "run_times": {"this_property": ["Our DFT code, r²SCAN single point (8 atoms, 60 k-points): 9 s on 4 vCPUs (AMD EPYC).", "Our DFT code, HSE06 single point with band energies (8 atoms, 100 k-points, bands at 2 k-points): 2.0 min on 16 vCPUs (Intel Xeon).", "Our DFT code, r²SCAN single point with band energies (8 atoms, 5×5×5 k-mesh, bands at 4 k-points): 28 s on 4 vCPUs (Intel Xeon).", "Our DFT code, r²SCAN DFPT Γ-point phonons, permittivity and Born charges with their ground state (8 atoms, 128 k-points, 432-point k-mesh for the density and further k-points of its own for the field's response): 2.2 min on 16 vCPUs (AMD EPYC).", "pydefect, finite-size charge corrections, 192 runs: 1 to 4 s each on 4 vCPUs, summing to 6.1 min.", "Its runs, timed or not, include those on the perfect crystal, and any on an element, but not those behind its hull of competing phases."]}}